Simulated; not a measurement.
{"fragment": "Pt(CH3)3Cp", "formula": "PtC8H14", "covered_by": "Cl*, 9 in the cell, or 5.7 a nm²", "abbreviations": {"Cp": "cyclopentadienyl, C5H5"}, "face": "PtSi(011)", "about": "Part of a network of reactions for the thermal atomic layer deposition of PtSi on itself. The slab was cut from the crystal at rev-vdW-DF2's lattice (a = 5.657, b = 3.626, c = 5.967 Å), and is 8.2 Å thick, with its lowest 50% of atoms held and Si outermost. In rev-vdW-DF2 it had the lowest surface energy of 37 endings of 9 low-index faces that aren't polar, each in its smallest cell, at chemical potentials midway between those of the film's equilibria with its two neighbouring solids. In rev-vdW-DF2's tests of this slab with Cl, CO and an adatom, a finer k-mesh than the energies' moved an energy of adsorption by up to 0.02 eV (1.4%), and more held layers by 0.11 eV (9.7%), where the percentages are of those energies' mean size.", "method": "Plane-wave PAW DFT in our DFT code. rev-vdW-DF2 made the structures and vibrations, from starts that learned potentials proposed, and r²SCAN+rVV10, optB88-vdW and RPBE are single points on those structures. optB88-vdW is close kin to rev-vdW-DF2, so their agreement shows little. RPBE has no dispersion, so it binds large fragments too weakly, to the slab and to each other. A star marks what is adsorbed. Energies are electronic, with no zero-point energy unless they say so. PET-MAD ran with D3 dispersion. The slab is Pt48Si48, with its lowest 48 atoms held, in a cell of 1.58 nm² by 30 Å, with a dipole correction. Its k-mesh is 2×2 shifted for structures and 2×2 shifted for energies, which are extrapolated from a Gaussian smearing of 0.2 eV. Each energy had a search for lower electronic states. rev-vdW-DF2's also tested for a magnet, and the other methods have spin only where it found one. In a bond or a structure the slab's atoms are marked (s) and the layer's (l), and z is from the slab's highest atom under the layer alone. Atoms count as bonded within 1.22 times the sum of their covalent radii plus 0.1 Å, and hollows of different stacking aren't told apart. Wavenumbers are with the slab held still, so by the reduced mass the stretch of a bond to one of its atoms is too low, by up to about half where that atom is much the lighter. The layer is held still too, so the stretch of a heavy atom's bond to one of its light atoms can be several times too low. The layer's copies are spectators, and whatever the equation names is added to them. Every structure has that same count, which stay whole on the slab but are arranged anew, and its energy is taken against the layer alone, as its own search arranged it, which needn't be the lowest way. What is added can squeeze the spectators into the rest of a small cell, which can cost more than on a wide face at this coverage. Only a metal atom that is added, bare or in a complex, may bond to spectators, and not if one of its ligands is their like. Any other bond to one counts as another species, and so as another step. Whether such a layer would form, or last at a process's temperature, isn't tested here.", "the_layer_alone_in_rev-vdW-DF2": {"copies_by_their_bonds": {"Cl to 1 Si": 8, "Cl to 1 Pt and 1 Si": 1}}, "known_errors": ["Against 9 binding energies of H, O and small molecules on Ru, Rh and Ir, derived from measurements, the mean absolute error was 0.33 eV (29% of the mean size) in rev-vdW-DF2, 0.49 (43%) in r²SCAN+rVV10, 0.33 (29%) in optB88-vdW and 0.29 (25%) in RPBE. In rev-vdW-DF2, all of them were too strong. RPBE's error is mostly that of NH₃ and two alkanes, which it binds too weakly or not at all. In rev-vdW-DF2, 7 differences between them of over 0.2 eV (0.61 on average) were 25% off, and 100% had the right sign. So rev-vdW-DF2 missed our pass mark (0.2 eV and 25%, with differences under 50% off and 85% right in sign). Trends between faces are barely tested. No measured case had a halogen, a precursor or a large ligand, or was on Mo or a compound.", "In all 26 whole reactions that were checked against tabulated enthalpies (of metal halides, carbonyls and RuO₄), all four methods put the way from the gaseous precursor to the film too far uphill, by a mean 1.6 to 1.9 eV a molecule (47% to 57% of the mean size). Their spread doesn't show this error, and how it's shared among the steps is unknown.", "That check is of clean faces. Among spectators only two values were checked, water's binding among O on Ru and CO's barrier to burning among O on Rh (with 0.44 of a layer, against the measured 0.5), and the mean absolute error was 0.18 eV (20% of the mean size) in rev-vdW-DF2, 0.33 (37%) in r²SCAN+rVV10, 0.18 (21%) in optB88-vdW and 0.27 (30%) in RPBE. These are too few for a pass.", "A lower arrangement may exist. A fragment that is no step's reactant has seldom had such a start.", "Of 161 random states and tops on covered faces, a search twice as long from another seed found one lower by over 0.1 eV for 29 (18%), by 1.12 eV at most, and only a higher one for 25. It found one for 1 of the 2 that had none.", "In 14 random cases with no spin in the narrower cells, VASP's r²SCAN+rVV10 gave the saddles' heights over their two ends within 0.008 eV of this program's on average (1.0% of their mean size), and 0.04 eV at worst."], "search": "The learned potential PET-MAD relaxed 112 starts, and then 144 changes to the lowest. The starts brought the free molecule down onto the layer or into a hole in it, or took its poses from the clean face, so a lower form may lie behind a barrier. Some were set aside, as it broke up (7 starts). Another learned potential relaxed the lowest again. DFT relaxed 5 of the proposed structures.", "reaction": "Pt(CH3)3Cp(g) → Pt(CH3)3(Cp)*", "its_energy_eV": {"covered": {"rev-vdW-DF2": -0.43, "r²SCAN+rVV10": -0.49, "optB88-vdW": -0.6, "RPBE": 0.26, "range": "0.86 eV, 193% of their mean size (0.17 eV without RPBE)", "signs": "differ, but only by RPBE's"}, "clean": {"rev-vdW-DF2": -0.83, "r²SCAN+rVV10": -1.06, "optB88-vdW": -0.91, "RPBE": 0.12}}, "rise_from_the_clean_face_eV": {"rev-vdW-DF2": 0.4, "r²SCAN+rVV10": 0.57, "optB88-vdW": 0.31, "RPBE": 0.14, "range": "0.43 eV, 121% of their mean size (0.26 eV without RPBE)", "signs": "agree"}, "entrance": "PET-MAD pressed the molecule through the layer onto the slab and lifted it off in several ways, and DFT relaxed only the highest point of the lowest one or two, with the height of its centre held and springs that keep its bonds from stretching far, which can raise it. A point whose layer then moved by over 0.8 Å is passed over, so the easiest way in may be lower. It lay 4.1 Å from the slab, and at 1.07 eV against the free molecule in rev-vdW-DF2. It was still 1.5 Å above the layer there, so that energy probably comes from bending the molecule or rearranging the layer, which weren't told apart. It may be a real cost of getting ready to bind, or may be the search's. The layer moved by up to 0.4 Å in that relaxation, so a point further in may lie higher.", "in_rev-vdW-DF2": {"bonded": "it lies clear of the slab", "bonded_on_the_clean_face": "C to 1 Si", "bonds_to_the_slab_Å": "none, and the nearest contact is 3.82 Å", "own_bonds_Å": {"Pt1–C2": 2.07, "Pt1–C6": 2.07, "Pt1–C10": 2.07, "Pt1–C14": 2.35, "Pt1–C16": 2.35, "C14–C16": 1.42, "Pt1–C18": 2.35, "C16–C18": 1.44, "Pt1–C20": 2.35, "C18–C20": 1.42, "Pt1–C22": 2.35, "C14–C22": 1.43, "C20–C22": 1.43}, "bader_charge_e": 0.1, "bader_charges_e": {"Pt1": 0.49, "C2": -0.08, "C6": -0.07, "C10": -0.07, "C14": -0.08, "C16": -0.08, "C18": -0.1, "C20": -0.07, "C22": -0.1}, "work_function_eV": {"the_layer_alone": 5.52, "with_it": 5.22}, "wavenumbers_cm-1": "16 23 28 45 53 61 73 102 105 127 130 167 206 230 245 249 266 292 531 532 547 568 570 763 775 787 794 798 810 812 822 851 853 854 881 882 990 997 1036 1038 1105 1204 1206 1243 1243 1316 1323 1403 1405 1406 1408 1414 1421 1425 1428 2937 2938 2941 3020 3021 3025 3030 3034 3039 3136 3137 3149 3153 3161", "to_the_nearest_spectators_Å": ["H3–Cl(l) 2.92", "H7–Cl(l) 3.14", "C16–Cl(l) 3.53"], "structure_Å": "Pt1 0.00 0.00 5.01; C2 -1.67 1.23 5.08; H3 -1.91 1.56 4.06; H4 -2.53 0.71 5.51; H5 -1.42 2.10 5.70; C6 -1.18 -1.25 3.85; H7 -1.04 -0.96 2.80; H8 -2.24 -1.16 4.11; H9 -0.85 -2.29 3.99; C10 -0.85 -1.02 6.60; H11 -1.91 -1.23 6.42; H12 -0.31 -1.97 6.73; H13 -0.75 -0.40 7.50; C14 1.59 1.58 4.32; H15 1.30 2.56 3.94; C16 1.79 0.41 3.55; H17 1.66 0.33 2.47; C18 2.18 -0.65 4.43; H19 2.42 -1.67 4.14; C20 2.22 -0.12 5.75; H21 2.47 -0.67 6.65; C22 1.86 1.27 5.70; H23 1.83 1.95 6.53; Cl(l) -0.50 2.26 1.60; Cl(l) -3.68 0.25 1.59; Cl(l) 4.45 -0.80 1.58"}, "notes": ["Pt(CH3)3(Cp)* is bound differently on the clean face (C to 1 Si), so the two faces' values are of unlike states."], "doubts": ["Some of these results are doubtful; see the notes after them."], "notes_on_the_results": {"doubts": ["Pt(CH3)3(Cp)*, with the layer, moves an atom of the slab by about 0.78 Å, so it doesn't simply lie on the face as that was cut."]}, "run_times": ["a search for a fragment's layers with the learned potential PET-MAD (120 atoms): 2,849 s on 16 vCPUs (AMD EPYC).", "anneals by molecular dynamics, and relaxations with a learned potential, and not DFT (105 atoms): 107 s on one shared H100.", "relaxations with a learned potential, and not DFT, 2 runs (105 to 128 atoms): 1 to 3 s each on one shared H100.", "rev-vdW-DF2 relaxation of a slab in our DFT code, 7 runs (105 to 128 atoms): 108 to 707 s each on 16 vCPUs (AMD EPYC, Intel Xeon).", "rev-vdW-DF2 single point on a slab in our DFT code, with a search for lower electronic states, 5 runs (105 to 128 atoms): 38 to 1,648 s each on 16 vCPUs (AMD EPYC, Intel Xeon).", "a search for a fragment's poses with the learned potential PET-MAD (119 atoms): 1,479 s on 16 vCPUs (Intel Xeon).", "a search for a fragment's poses among spectators with the learned potential PET-MAD (128 atoms): 4,117 s on 16 vCPUs (Intel Xeon).", "r²SCAN+rVV10 single point on a slab in our DFT code, with a search for lower electronic states, 3 runs (105 to 128 atoms): 222 to 650 s each on 16 vCPUs (AMD EPYC, Intel Xeon).", "optB88-vdW single point on a slab in our DFT code, with a search for lower electronic states, 3 runs (105 to 128 atoms): 51 to 189 s each on 16 vCPUs (AMD EPYC, Intel Xeon).", "RPBE single point on a slab in our DFT code, with a search for lower electronic states, 3 runs (105 to 128 atoms): 65 to 147 s each on 16 vCPUs (Intel Xeon).", "rev-vdW-DF2 force constants of an adsorbate by finite differences in our DFT code, 4 runs (128 atoms): 1,685 to 3,303 s each on 16 vCPUs (Intel Xeon).", "rev-vdW-DF2 relaxation with a molecule's height held in our DFT code, with the learned potential PET-MAD choosing the steps, 2 runs (128 atoms): 374 to 537 s each on 16 vCPUs (AMD EPYC, Intel Xeon)."]}